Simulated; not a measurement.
{"what": "The least recoil energy that knocks Br off a surface, as in sputtering and in the ion step of plasma atomic layer etching", "surface": "hydroxylated monoclinic HfO₂(-111), with 2.3 terminal OH and 2.3 bridging OH per nm², then modified (OH replaced by Br: 1 in the cell, or 0.8 per nm²)", "kick": "It's given to the Br atom, along the outward normal.", "series": "Other records change the material, its ending, the modifier, its coverage, the kicked atoms or the angle.", "method": "Born–Oppenheimer molecular dynamics in plane-wave PAW DFT, with r²SCAN in VASP, a cutoff of 400 eV and no dipole correction. It has Γ alone, Gaussian smearing of 0.08 eV, whose free energy it follows, and the PAW files Br, H, Hf_pv and O.", "search": "The kicked atoms are given one common velocity, and the rest start still, at 0 K. Velocity Verlet moves them on VASP's forces, with no thermostat and a time step that keeps each move under about 0.1 Å. As bonds stretch, the electrons are solved again from spin-polarised starts, and a lower state is taken. A trial near the threshold then goes back to about where that state became the lower. The energy that it still gains is added to the outward motion of the kicked atoms and their ligands. A trial ends once the leading atom has turned back, or has come clear, with whatever it carries, by 2.5 Å more than the covalent radii's sum and at least 4 Å, or by 0.8 Å less once it's over the whole slab and pulled by under 0.2 eV/Å. One that does neither in 1.6 ps or 700 steps, or that nears the slab's next image, counts as not leaving. One that is clear counts as leaving if it has energy to spare. That is its kinetic energy along the normal, less the binding that remains and the numerical drift of the total energy, of which a hot molecule, or one with atoms that weren't kicked, is charged only its rise's share. The binding comes from the slab and the fragment calculated apart, each neutral and as it stands. Kicks are tried until one that takes it off and one that doesn't lie within 6%. That assumes that a stronger kick never does less, which can fail where the atom runs into others or can take them with it. Where that seemed likely, a weaker kick was tried too.", "limits": "This is one site and one direction, and counts only the first flight. What leaves is taken to be neutral, and the electrons stay in their lowest state that was found. Their total spin is free to change, which a real flight may be too quick for, and would then cost more. There are no vibrations, which would spread the threshold, and no spin–orbit coupling, which would lower it for a heavy open-shell atom. It isn't the ion energy at which sputtering begins, since an ion passes on only part of its energy, and that has to be turned outwards.", "check_against_measurements": "Three thresholds in r²SCAN were checked against electron-beam damage. A threshold's largest part is the energy to free an atom, which was checked by 24 elements' cohesive energies, without zero-point or spin–orbit terms. In r²SCAN those are a mean of 0.36 eV (6%) off, and the differences between elements 0.51 eV (25%), of which 94% have the right sign. The three thresholds meet the marks that were set beforehand, and those differences miss theirs, of 20%. Neither check has a surface of this sort, so it's unchecked.", "slab": "Hf₃₆BrH₁₁O₇₇, over 131 Å². The slab was cut from the bulk crystal, with 3 trilayers, of which the lowest is held. Water was split on it, at places that were sought with the learned potential PET-MAD and ranked in r²SCAN+rVV10. Its back has the same ending, which is held too. Of the surface before its modification: A terminal OH can lean over to bridge two Hf at almost no change of energy, so an adsorbate can move it. On the like face of ZrO₂ every OH is bridging. The modified layer is the lowest, in r²SCAN+rVV10 in our DFT code, of those that learned potentials proposed after 4,953 trial structures. A plasma leaves a layer that is less ordered, and often thicker. Its lattice is r²SCAN+rVV10's, from our DFT code. Its free atoms were relaxed in r²SCAN in VASP, to a largest force of 0.03 eV/Å.", "threshold_in_r²SCAN": {"eV": 5.5, "between_eV": [5.347, 5.641], "found": "where the spare energy vanishes, by interpolation", "the_Br_leaves_just_above_it_as": "Br", "ratio_to_the_frozen_removal_energy": 1.09}, "doubts": ["Some of these results are doubtful; see the notes after them."], "the_kicked_atoms": {"about": "In r²SCAN, before the kick. Bonds are judged by distance, up to 1.25 times the covalent radii's sum, but none is counted between a compound's cations, and only one for an H on a non-metal. Bader's charges scatter by about 0.1 e between like atoms.", "kicked_mass_Da": 79.9, "depth_of_the_Br_under_the_highest_atom_Å": 0.0, "bonds_to_the_rest_Å": {"Br–Hf": [2.77, 3.39, 3.64]}, "Bader_charges_e": {"the_kicked_Br": -0.72, "mean_of_the_atoms_that_hold_it": {"Hf": 2.62}}, "the_slab's_gap_on_these_k_points_eV": 4.52}, "frozen_removal_energy": {"about": "The energy to take the kicked atoms far away with every atom frozen, theirs and the slab's, as single points on the r²SCAN structure. The slab and the free atoms are each neutral, and each the lowest that a few starting spins led to. The other methods start from r²SCAN's electronic states, and only rVV10 has long-range dispersion. Nothing relaxes, so it's more than a desorption energy.", "eV": {"r²SCAN": 5.07, "r²SCAN+rVV10": 5.22, "PBEsol": 5.07, "RPBE": 4.5, "HSE06": 4.92}, "the_methods": "agree that it costs energy", "spread_eV": 0.71, "spread_%_of_r²SCAN's": 14.1, "moments_in_r²SCAN_μB": {"free Br": 1, "the slab that is left": 1.0}}, "trials_in_r²SCAN": [{"kick_eV": 5.347, "outcome": "Br comes clear, but would fall back", "after_fs": 91, "steps_calculated": 61, "highest_rise_Å": 2.77, "kinetic_energy_along_the_normal_eV": 2.75, "binding_that_remains_eV": 2.84, "spare_eV": -0.15, "drift_of_the_total_energy_%_of_the_kick": 1.0}, {"kick_eV": 5.641, "outcome": "Br leaves", "after_fs": 88, "steps_calculated": 59, "highest_rise_Å": 2.78, "kinetic_energy_along_the_normal_eV": 3.03, "binding_that_remains_eV": 2.84, "spare_eV": 0.13, "drift_of_the_total_energy_%_of_the_kick": 1.0}, {"kick_eV": 5.966, "outcome": "Br leaves", "after_fs": 85, "steps_calculated": 57, "highest_rise_Å": 2.79, "kinetic_energy_along_the_normal_eV": 3.34, "binding_that_remains_eV": 2.84, "spare_eV": 0.45, "drift_of_the_total_energy_%_of_the_kick": 0.9}, {"kick_eV": 7.398, "outcome": "Br leaves", "after_fs": 75, "steps_calculated": 50, "highest_rise_Å": 2.81, "kinetic_energy_along_the_normal_eV": 4.73, "binding_that_remains_eV": 2.83, "spare_eV": 1.83, "drift_of_the_total_energy_%_of_the_kick": 0.8}], "the_slowest_flight_that_left": {"about": "In r²SCAN, after the kick of 5.641 eV. The rise, the kinetic energy and the pull are along the normal, for the centre of mass of the kicked atoms with any ligands that hung on them, less any that have broken away. Their moment is that within the PAW spheres, which hold only part of it.", "columns": ["fs", "rise_Å", "kinetic_energy_eV", "the_cell's_potential_energy_eV", "pull_back_eV_per_Å", "moment_μB"], "rows": [[14.8, 0.54, 5.17, 0.46, 1.3, 0.0], [29.8, 1.05, 4.5, 1.09, 1.24, 0.0], [44.8, 1.53, 3.96, 1.58, 1.0, 0.0], [61.3, 2.02, 3.53, 2.02, 0.78, 0.0], [79.3, 2.53, 3.17, 2.41, 0.62, 0.0]], "hardest_pull_eV_per_Å": 1.35, "at_a_rise_of_Å": 0.69, "as_Br_comes_clear": {"angle_from_the_normal_deg": 1, "kinetic_energy_of_its_sideways_motion_eV": 0.0, "kinetic_energy_of_the_slab_eV": 0.11, "largest_move_of_an_atom_of_the_slab_Å": 0.48}}, "least_energy_of_a_particle_that_could_give_the_kick": {"about": "By the kinematics of one elastic head-on collision, from the r²SCAN threshold. They hold only for one direct hit from behind the atom, as by an electron that has crossed a thin foil, and aren't thresholds for a plasma's ions.", "an_ion_eV": {"He": 30.3, "Ne": 8.55, "Ar": 6.19, "Kr": 5.51, "Xe": 5.85}, "an_electron_keV": 172.0}, "tests_of_the_method": {"The frozen removal energy in r²SCAN on a shifted 2×2 mesh": {"eV": 5.08, "difference_eV": 0.01, "difference_%": 0.3}}, "structure": {"about": "In Å, with atoms counted from 0.", "cell": [[11.87, 0.0, 0.0], [-4.945, 11.033, 0.0], [0.0, 0.0, 25.2]], "symbols": ["H", "H", "H", "O", "O", "O", "H", "H", "H", "O", "O", "O", "O", "O", "O", "O", "O", "O", "Hf", "Hf", "Hf", "O", "O", "O", "Hf", "Hf", "Hf", "Hf", "Hf", "Hf", "O", "O", "O", "Hf", "Hf", "Hf", "O", "O", "O", "O", "O", "O", "O", "O", "O", "O", "O", "O", "O", "O", "O", "O", "O", "O", "Hf", "Hf", "Hf", "Hf", "Hf", "Hf", "O", "O", "O", "Hf", "Hf", "Hf", "O", "O", "O", "Hf", "Hf", "Hf", "O", "O", "O", "O", "O", "O", "O", "O", "O", "O", "O", "O", "O", "O", "O", "O", "O", "O", "Hf", "Hf", "Hf", "O", "O", "O", "Hf", "Hf", "Hf", "Hf", "Hf", "Hf", "O", "O", "O", "Hf", "Hf", "Hf", "O", "O", "O", "O", "O", "O", "O", "O", "O", "H", "O", "O", "H", "H", "Br", "H", "H"], "positions": [[0.148, 4.439, 2.0], [6.411, 8.122, 2.001], [5.751, 0.775, 2.004], [0.933, 4.409, 2.553], [7.196, 8.091, 2.554], [6.536, 0.742, 2.556], [1.708, 5.995, 2.787], [-3.897, 9.674, 2.787], [7.313, 2.317, 2.789], [2.221, 6.74, 3.193], [-3.384, 10.418, 3.194], [7.827, 3.063, 3.194], [-0.62, 7.793, 3.717], [10.59, 0.437, 3.717], [4.985, 4.115, 3.717], [4.84, 7.878, 3.891], [4.18, 0.523, 3.891], [-1.425, 4.201, 3.891], [9.5, 2.307, 4.263], [-1.71, 9.662, 4.263], [3.895, 5.984, 4.263], [2.403, 9.348, 4.307], [8.008, 5.67, 4.308], [1.743, 1.992, 4.309], [-1.849, 6.241, 4.467], [4.416, 9.918, 4.467], [3.756, 2.563, 4.468], [0.655, 3.841, 4.484], [6.92, 7.519, 4.484], [6.26, 0.164, 4.485], [-2.957, 8.05, 4.527], [8.253, 0.694, 4.528], [2.648, 4.372, 4.528], [1.168, 7.764, 4.787], [0.508, 0.409, 4.787], [6.774, 4.087, 4.787], [0.213, 5.793, 5.187], [6.478, 9.47, 5.187], [5.817, 2.116, 5.188], [-0.556, 2.245, 5.378], [5.71, 5.923, 5.378], [0.104, 9.6, 5.378], [2.897, 6.879, 5.728], [-2.708, 10.556, 5.728], [8.502, 3.201, 5.728], [-1.884, 6.48, 6.428], [4.375, 10.155, 6.42], [3.716, 2.798, 6.432], [6.623, 0.178, 6.793], [7.286, 7.523, 6.793], [1.027, 3.849, 6.81], [0.854, 7.656, 6.938], [6.465, 3.983, 6.944], [0.204, 0.308, 6.948], [-0.104, 5.658, 7.282], [5.5, 1.987, 7.275], [6.158, 9.332, 7.266], [5.977, 5.982, 7.58], [-0.28, 2.309, 7.594], [0.378, 9.659, 7.549], [4.214, 0.412, 7.507], [4.876, 7.76, 7.489], [-1.388, 4.091, 7.488], [-2.692, 10.875, 7.747], [2.916, 7.188, 7.731], [8.525, 3.523, 7.734], [9.638, 1.679, 7.738], [-1.572, 9.037, 7.743], [4.024, 5.35, 7.728], [-2.845, 7.471, 7.976], [8.363, 0.12, 7.976], [2.757, 3.789, 8.004], [8.015, 5.5, 8.317], [2.402, 9.167, 8.3], [1.756, 1.809, 8.34], [1.634, 5.651, 8.549], [7.247, 1.98, 8.539], [-3.971, 9.319, 8.52], [-1.096, 6.557, 8.854], [5.143, 10.202, 8.82], [4.522, 2.872, 8.852], [6.007, 6.384, 9.604], [0.429, 10.097, 9.579], [-0.239, 2.763, 9.606], [-2.323, 10.917, 9.88], [8.917, 3.604, 9.82], [3.293, 7.266, 9.817], [-3.197, 7.385, 10.064], [3.064, 11.037, 10.057], [2.401, 3.68, 10.087], [2.173, 9.081, 10.424], [7.746, 5.423, 10.44], [1.482, 1.735, 10.47], [0.132, 5.131, 11.189], [6.378, 8.765, 11.14], [5.805, 1.423, 11.208], [-3.579, 9.36, 10.695], [7.721, 2.036, 10.717], [2.065, 5.698, 10.735], [-1.069, 6.908, 10.787], [5.197, 10.54, 10.745], [4.563, 3.188, 10.782], [0.908, 7.503, 10.71], [6.544, 3.806, 10.735], [0.231, 0.117, 10.575], [-1.343, 3.493, 11.182], [-0.599, 10.839, 11.11], [4.896, 7.134, 11.181], [-1.522, 8.884, 11.271], [4.131, 5.125, 11.174], [9.738, 1.447, 11.168], [-2.336, 5.43, 11.506], [3.927, 9.069, 11.51], [3.326, 1.673, 11.462], [6.637, 6.223, 12.139], [1.059, 9.877, 12.124], [0.357, 2.531, 12.126], [0.315, 1.898, 12.858], [2.974, 6.731, 12.411], [8.632, 3.069, 12.419], [7.13, 6.791, 12.746], [8.185, 3.812, 12.847], [-3.208, 10.403, 13.229], [2.522, 7.47, 12.842], [1.559, 10.437, 12.731]], "held_atoms": [0, 1, 2, 3, 4, 5, 6, 7, 8, 9, 10, 11, 12, 13, 14, 15, 16, 17, 18, 19, 20, 21, 22, 23, 24, 25, 26, 27, 28, 29, 30, 31, 32, 33, 34, 35, 36, 37, 38, 39, 40, 41, 42, 43, 44], "kicked_atoms": [122], "direction_of_the_kick": [0, 0, 1], "moves_of_over_0.2_Å_by_the_end_of_the_trial_at_5.641_eV": {"O 104": [0.09, -0.03, 0.44], "O 108": [-0.19, 0.12, 0.25], "H 117": [0.05, 0.2, 0.09], "Br 122": [-0.02, -0.03, 2.78], "H 124": [-0.18, -0.37, 0.25]}}, "notes_on_the_results": {"doubts": ["At 5.641 eV, Br came clear with no moment, though it has an odd number of electrons when neutral. So it's probably an ion there, and the binding that remains, 2.84 eV (50% of the kick), includes the cost of making it neutral. As an ion, it may leave after a weaker kick."]}, "run_times": ["r²SCAN relaxation in VASP (125 atoms): 565 s on 32 vCPUs (AMD EPYC).", "single point in VASP (r²SCAN), 8 runs (124 to 125 atoms): 130 to 1,108 s each on 32 vCPUs (AMD EPYC, Intel Xeon).", "single points of a free atom or molecule in VASP, in several spin states (r²SCAN) (1 atoms): 54 s on 16 vCPUs (AMD EPYC).", "a leg of a r²SCAN trajectory in VASP, 4 runs (125 atoms): 3,881 to 3,989 s each on 32 vCPUs (AMD EPYC, Intel Xeon).", "single points in VASP (r²SCAN, r²SCAN+rVV10, PBEsol, RPBE), 2 runs (124 to 125 atoms): 249 to 511 s each on 32 vCPUs (AMD EPYC, Intel Xeon).", "single points of a free atom or molecule in VASP, in several spin states (r²SCAN, r²SCAN+rVV10, PBEsol, RPBE) (1 atoms): 83 s on 16 vCPUs (AMD EPYC).", "r²SCAN single point in VASP, with Bader's charges by critic2 (125 atoms): 238 s on 32 vCPUs (AMD EPYC).", "single points in VASP (r²SCAN, HSE06), 2 runs (124 to 125 atoms): 996 to 2,153 s each on 32 vCPUs (AMD EPYC).", "single points of a free atom or molecule in VASP, in several spin states (r²SCAN, HSE06) (1 atoms): 62 s on 16 vCPUs (Intel Xeon)."]}